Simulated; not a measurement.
{"formula": "VClF", "space_group": "C2/m", "property": "effective masses", "method": {"name": "r²SCAN+U+rVV10 without spin–orbit coupling or phonons, as the bare bands' conductivity masses, averaged over each edge's carriers at 300 K", "program": "The DFT code and BoltzTraP2 26.3.1"}, "notes": ["The layers lie in the bc plane.", "A carrier's mass is the harmonic mean over directions.", "The distance to the next band is the least at one k-point, among the states within 0.1 eV of the edge.", "The moments are held in their order, which a real crystal may have lost at 300 K. Another order, even of nearly the same energy, can halve or double a heavy mass.", "Values are capped at 50 mₑ. A heavier mass is only rough, and the interpolation's noise can make it far too light.", "These masses can depend strongly on the U, and with the same U two codes differed by a quarter in one of our tests. Real carriers in such a crystal may hop as small polarons, which are left out.", "Coordinates of k are in the reciprocal axes of the conventional cell.", "The remaining notes are on the crystal's structure and ground state.", "In our tests on five chlorides and bromides, the gap in r²SCAN with a U was up to 1.5 eV too narrow. We have tested no fluoride, whose gap may be several eV too narrow.", "r²SCAN+U+rVV10 can choose the wrong magnetic order, or give one to a crystal that really has none."], "caution": "Some of these results are doubtful; see the notes after them.", "values": {"electron_mass_mₑ": 3.0, "electron_masses_by_direction_mₑ": {"along b": 1.6, "at 19° from a": 3.9, "at 19° from the normal to the ab plane": 11}, "electron_mass_within_layers_mₑ": 2.5, "electron_density_of_states_mass_mₑ": 9.9, "effective_density_of_conduction_states_at_300_K_per_cm3": 7.8e+20, "conduction_bottom_at": "near k = (0.95, 0.27, −0.21)", "distance_to_the_next_conduction_band_of_its_spin_eV": 0.28, "hole_mass_mₑ": 13, "hole_masses_by_direction_mₑ": {"along b": 6.2, "at 2° from a": 15, "at 2° from the normal to the ab plane": "over 50"}, "hole_mass_within_layers_mₑ": 11, "hole_density_of_states_mass_mₑ": 13, "effective_density_of_valence_states_at_300_K_per_cm3": 1.1e+21, "valence_top_at": "zone-boundary point k = (0, 0, 0.5)", "distance_to_the_next_valence_band_of_its_spin_eV": 0.11}, "structure": {"cell": {"a": 11, "b": 3.432, "c": 5.724, "beta": 109.98}, "sites": [["V", "4i", 0.249, 0, 0.2595], ["Cl", "4i", 0.1075, 0, 0.818], ["F", "4i", 0.3379, 0, 0.6445]], "relaxed_in": "r²SCAN+U+rVV10 (U = 1 eV on V)", "starting_structure": "a calculated one from the Alexandria database"}, "ground_state": {"method": "r²SCAN+U+rVV10", "program": "dft", "energy_above_hull_meV_per_atom": 69, "magnetic_order": "antiferromagnetic"}, "notes_on_the_results": {"notes": ["The conduction band comes within 0.02 eV of its bottom at the zone-boundary point k = (0, 0, 0.5) too.", "Holes, whose edge lies at the zone-boundary point k = (0, 0, 0.5): 6.23 mₑ along b, 15.1 at 2° from a and 160 at 2° from the normal to the ab plane, with a harmonic mean of 12.9. Within the layers the mass runs from 6.23 mₑ along b to 68 along c, with a harmonic mean of 11.4, or 11.1 with the heavier counted as 50. Their density-of-states mass, with all bands and valleys, is 12.5 mₑ. At the edge's own wavevector, the next band of its spin lies 0.26 eV lower. Among the states within 0.1 eV of the edge, that vertical distance falls to about 0.11 eV."], "on_the_method": {"known_error": "We have no test on magnets or on bands as narrow as its electrons' and holes', whose masses depend strongly on the functional and the U, and whose real carriers often hop as small polarons."}}, "run_times": {"this_property": ["r²SCAN+U+rVV10 single point with band energies, 6 runs (6 atoms, 432 k-points, spin-polarised): from 14 s (bands at 144 k-points) to 40 s (bands at 320 k-points) on 16 vCPUs (Intel Xeon), summing to 2.4 min.", "BoltzTraP2, band interpolation and Boltzmann transport (6 atoms, 10 bands, 396 irreducible k-points): 18 s on 4 vCPUs (AMD EPYC).", "Together these used 40 vCPU-minutes."]}}